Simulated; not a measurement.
{"formula": "ZrSiTe4", "space_group": "Cmc2_1", "property": "band gap", "method": {"name": "HSE06, without phonons or spin–orbit coupling, but for the values that name the coupling", "program": "dft"}, "notes": ["The change that spin–orbit coupling makes to the gap is from HSE06 made self-consistent with it.", "In our tests on 16 gaps under 4 eV, HSE06 with the coupling was 0.2 eV narrower than measured on average, and it can be 1 eV narrower in an ionic crystal.", "Coordinates of k are in the reciprocal axes of the conventional cell."], "structure": {"cell": {"a": 3.977, "b": 16.096, "c": 10.984}, "sites": [["Zr", "4a", 0, 0.1546, 0], ["Si", "4a", 0, 0.2691, 0.1919], ["Te", "4a", 0, 0.1258, 0.7218], ["Te", "4a", 0, 0.2194, 0.4183], ["Te", "4a", 0, 0.3986, 0.6863], ["Te", "4a", 0, 0.4807, 0.4676]], "relaxed_in": "r²SCAN+rVV10", "starting_structure": "a calculated one from the Alexandria database"}, "values": {"band_gap_eV": 0.81, "gap_type": "indirect", "valence_top_at": "zone-boundary point k = (0, 1, 0)", "conduction_bottom_at": "zone-boundary point k = (0, 0, 0.5)", "least_direct_gap_eV": 0.89, "least_direct_gap_at": "zone-boundary point k = (0, 1, 0)", "band_gap_with_spin_orbit_eV": 0.73, "least_direct_gap_with_spin_orbit_eV": 0.8}, "ground_state": {"method": "r²SCAN+rVV10", "program": "dft", "energy_above_hull_meV_per_atom": 14, "band_gap_eV": 0.5, "band_gap_with_spin_orbit_eV": 0.44, "magnetic_order": "none"}, "notes_on_the_results": {"on_the_method": {"known_error": "In our tests on 27 semiconductors to which it gave under 1 eV, HSE06 missed the measured gap by 0.2 eV on average."}}, "run_times": {"this_property": ["HSE06 single point with band energies, 2 runs (12 atoms): 24 s (10 k-points, bands at 2 k-points) and 91 s (81 k-points, bands at 6 k-points) on 16 vCPUs (AMD EPYC).", "HSE06+SOC single point with band energies (12 atoms, 10 k-points, bands at 2 k-points): 3.2 min on 16 vCPUs (AMD EPYC).", "Together these used 81 vCPU-minutes."]}}